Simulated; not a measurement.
{"material": "Ti₂Pd₃ on 4H-SiC(000-1)", "family": "contacts to silicon carbide", "design": {"semiconductor": "4H-SiC", "face": "(000-1)", "contact": "Ti2Pd3"}, "name": "Ti₂Pd₃ on 4H-SiC(000-1)", "semiconductor": "4H-SiC", "semiconductor_face": "(000-1)", "contact": "Ti2Pd3", "contact_structure": "relaxed from COD 1522188", "contact_space_group": "Cmcm", "spin": "none, so any magnetic order is left out", "terminating_element": null, "segregated_element": null, "method": "Periodic cells of alternating semiconductor and contact, each with two interfaces and its own orientation of the contact, which takes the strain. The learned potential PET-MAD chose each cell's endings and arrangement. Our DFT code then relaxed all but the semiconductor's middle in r²SCAN (PAW, 480 eV). A barrier joins r²SCAN's Fermi level to the bulk's HSE06 band edges through the electrostatic potential in that middle, with spin–orbit coupling in the valence edge. It is the named face's, and the interface energy is the mean of that face's and the opposite one's. The interface energy is against the bulk semiconductor and the strained contact, whose strain energy is the learned potential's, at the chemical potentials given, which are in the middle of any range that is left free, and against the pure element for any added atoms. That with no reservoir has each cell at the potentials that favour it least, of those that the two crystals allow. A relaxation has settled once its forces are under 0.12 eV/Å and the next step promises under 0.03 eV, or once they are under 0.35 eV/Å and two steps have gained under 0.03 eV.", "check_against_measurements": {"summary": "This method failed its comparison with measurements on such contacts. Against 8 published barriers of cleanly laid or reacted contacts on bare 6H-SiC, it was 0.39 eV off (root mean square), and 0.18 eV too high on average. Seven more, on oxygen-covered 3C-SiC, were 0.71 eV too low. Over all 15, the difference between two contacts was 0.51 eV off, which is worse than the 0.41 eV of predicting none, and had the right sign in only 12 of 23 pairs that differ by 0.2 eV or more. Most compounds, and interface energies, are unchecked. The calculated gaps are 0.11 to 0.14 eV under the measured ones in Hara's thesis (Kyoto University). So these values are this method's, and aren't known to be a real contact's.", "properties": {}}, "notes": ["with one cell, the barrier is that of the arrangement found, and another search could give a different one", "on this polar face the barrier is rough, as the potential's slope in the semiconductor's middle is followed in a straight line to the face", "every interface is clean and at 0 K; the search lets the outer 3 to 4 Å of each crystal mix, which for a reactive metal can take up most or all of the contact, as that may be only 11 Å thick", "the search is short and can miss the lowest arrangement, and the barriers have no image lowering or band bending", "the k-mesh is shifted to leave out the zone's centre, so states at a band's very edge aren't sampled; a negative barrier means that the Fermi level lies in the band, and its size is rough", "VASP supplied the band edges' small steps from the k-mesh to the true extrema, and the spin–orbit shift", "the search could add or remove outer atoms, so the element that meets the contact needn't be the one that usually ends this face"], "electron_barrier_eV": 1.42, "hole_barrier_eV": 1.72, "hse06_band_gap_eV": 3.14, "interface_energy_J_per_m2": 1.51, "interface_energy_with_no_reservoir_J_per_m2": 2.03, "values_are": "means over the cells", "cells_without_a_result": 0, "barrier_standard_error_eV": 0.27, "barrier_standard_error_is": "from the 0.27 eV by which such a contact's cells usually scatter", "chemical_potentials_against_the_elements_eV": {"Si": -0.36, "C": -0.36, "Ti": -0.79, "Pd": -0.52}, "cells": [{"contact_face": "(110)", "contact_strains_percent": [6.3, 0.4], "area_angstrom2": 73.7, "formula": "C81Pd36Si90Ti22", "electron_barrier_eV": 1.42, "hole_barrier_eV": 1.72, "interface_energy_J_per_m2": 1.51, "rough_electron_barrier_at_the_opposite_face_eV": 1.55, "k_mesh": [4, 4, 1], "largest_force_eV_per_angstrom": 0.101, "relaxation_settled": true, "thickest_mixed_layer_angstrom": 0.4, "contact_atoms": 58, "contact_atoms_over_3.6_angstrom_from_the_semiconductors": 35, "structure_from_the_learned_potential": {"lattice_angstrom": [[9.227, 0.0, 0.0], [4.614, 7.991, 0.0], [-0.036, -2.968, 37.149]], "species": ["Ti", "Ti", "Pd", "Pd", "Ti", "Ti", "Pd", "Pd", "Pd", "Pd", "Ti", "Pd", "Pd", "Ti", "Si", "Ti", "Si", "Si", "Si", "Si", "Si", "Si", "Si", "Si", "Si", "C", "C", "C", "C", "C", "C", "C", "C", "C", "Si", "Si", "Si", "Si", "Si", "Si", "Si", "Si", "Si", "C", "C", "C", "C", "C", "C", "C", "C", "C", "Si", "Si", "Si", "Si", "Si", "Si", "Si", "Si", "Si", "C", "C", "C", "C", "C", "C", "C", "C", "C", "Si", "Si", "Si", "Si", "Si", "Si", "Si", "Si", "Si", "C", "C", "C", "C", "C", "C", "C", "C", "C", "Si", "Si", "Si", "Si", "Si", "Si", "Si", "Si", "Si", "C", "C", "C", "C", "C", "C", "C", "C", "C", "Si", "Si", "Si", "Si", "Si", "Si", "Si", "Si", "Si", "C", "C", "C", "C", "C", "C", "C", "C", "C", "Si", "Si", "Si", "Si", "Si", "Si", "Si", "Si", "Si", "C", "C", "C", "C", "C", "C", "C", "C", "C", "Si", "Si", "Si", "Si", "Si", "Si", "Si", "Si", "Si", "C", "C", "C", "C", "C", "C", "C", "C", "C", "Si", "Si", "Si", "Si", "Si", "Si", "Si", "Si", "Si", "C", "C", "C", "C", "C", "C", "C", "C", "C", "Si", "Si", "Si", "Si", "Si", "Si", "Si", "Si", "Pd", "Pd", "Pd", "Pd", "Pd", "Pd", "Ti", "Ti", "Pd", "Ti", "Pd", "Pd", "Pd", "Ti", "Ti", "Pd", "Pd", "Ti", "Ti", "Pd", "Pd", "Pd", "Pd", "Ti", "Ti", "Pd", "Pd", "Ti", "Ti", "Pd", "Pd", "Pd", "Pd", "Ti", "Ti", "Pd", "Pd", "Ti", "Ti", "Pd", "Pd", "Pd", "Pd"], "cartesian_positions_angstrom": [[11.132, 7.034, -14.791], [4.051, 2.91, -15.072], [6.578, 1.794, -14.742], [4.414, 5.506, -14.69], [9.33, 0.772, -13.729], [6.951, 4.857, -13.663], [9.191, 3.394, -13.668], [6.842, 7.404, -12.934], [2.284, 2.164, -12.817], [9.301, 6.089, -12.787], [11.495, 4.682, -12.89], [11.778, 7.9, -12.537], [4.91, 3.472, -12.725], [4.649, 0.823, -12.481], [7.269, 2.431, -12.544], [4.59, 6.202, -12.215], [7.608, 7.943, -10.495], [1.587, 2.656, -10.474], [9.259, 5.37, -10.456], [9.194, 0.071, -10.433], [6.21, 5.282, -10.448], [10.811, 7.964, -10.326], [4.613, 2.744, -10.396], [12.25, 5.308, -10.369], [7.681, 2.664, -10.299], [4.589, 0.892, -9.902], [9.256, 3.564, -9.83], [4.624, 6.225, -9.852], [1.524, 0.899, -9.779], [7.7, 6.202, -9.769], [10.762, 6.217, -9.688], [3.07, 3.551, -9.719], [7.69, 0.898, -9.667], [6.153, 3.56, -9.694], [4.606, 0.892, -7.921], [9.241, 3.562, -7.903], [1.531, 0.898, -7.89], [7.693, 6.216, -7.886], [4.618, 6.223, -7.913], [10.763, 6.213, -7.833], [3.072, 3.554, -7.852], [7.693, 0.892, -7.818], [6.15, 3.56, -7.836], [6.148, 7.108, -7.279], [3.079, 1.769, -7.271], [9.221, 7.121, -7.265], [9.234, 1.793, -7.248], [7.702, 4.444, -7.253], [6.134, 1.773, -7.246], [4.609, 4.457, -7.252], [12.313, 7.099, -7.244], [10.762, 4.436, -7.235], [6.142, 1.773, -5.348], [7.696, 4.437, -5.354], [9.223, 7.114, -5.359], [9.23, 1.782, -5.352], [10.761, 4.438, -5.344], [12.309, 7.1, -5.348], [3.081, 1.772, -5.36], [4.614, 4.447, -5.354], [6.152, 7.104, -5.367], [7.688, 0.888, -4.726], [9.228, 3.55, -4.713], [10.762, 6.22, -4.725], [1.54, 0.889, -4.728], [3.078, 3.551, -4.725], [4.617, 6.217, -4.72], [4.612, 0.889, -4.717], [6.151, 3.551, -4.726], [7.69, 6.215, -4.729], [7.69, 0.888, -2.832], [9.227, 3.552, -2.832], [10.765, 6.215, -2.832], [1.538, 0.888, -2.832], [3.076, 3.552, -2.832], [4.614, 6.215, -2.832], [4.614, 0.888, -2.832], [6.152, 3.552, -2.832], [7.69, 6.215, -2.832], [0.0, 0.0, -2.209], [1.538, 2.664, -2.209], [3.076, 5.327, -2.209], [3.076, 0.0, -2.209], [4.614, 2.664, -2.209], [6.152, 5.327, -2.209], [6.152, 0.0, -2.209], [7.69, 2.664, -2.209], [9.227, 5.327, -2.209], [0.0, 0.0, -0.315], [1.538, 2.664, -0.315], [3.076, 5.327, -0.315], [3.076, 0.0, -0.315], [4.614, 2.664, -0.315], [6.152, 5.327, -0.315], [6.152, 0.0, -0.315], [7.69, 2.664, -0.315], [9.227, 5.327, -0.315], [7.69, 0.888, 0.315], [9.227, 3.552, 0.315], [10.765, 6.215, 0.315], [1.538, 0.888, 0.315], [3.076, 3.552, 0.315], [4.614, 6.215, 0.315], [4.614, 0.888, 0.315], [6.152, 3.552, 0.315], [7.69, 6.215, 0.315], [7.69, 0.888, 2.203], [9.227, 3.552, 2.203], [10.765, 6.215, 2.203], [1.538, 0.888, 2.203], [3.076, 3.552, 2.203], [4.614, 6.215, 2.203], [4.614, 0.888, 2.203], [6.152, 3.552, 2.203], [7.69, 6.215, 2.203], [6.152, 1.776, 2.826], [7.69, 4.44, 2.826], [9.227, 7.103, 2.826], [9.227, 1.776, 2.826], [10.765, 4.44, 2.826], [12.303, 7.103, 2.826], [3.076, 1.776, 2.826], [4.614, 4.44, 2.826], [6.152, 7.103, 2.826], [6.155, 1.775, 4.718], [7.691, 4.438, 4.717], [9.228, 7.098, 4.721], [9.229, 1.776, 4.718], [10.765, 4.438, 4.72], [12.303, 7.098, 4.726], [3.072, 1.777, 4.721], [4.61, 4.441, 4.726], [6.149, 7.1, 4.728], [7.696, 0.886, 5.348], [9.228, 3.551, 5.355], [10.766, 6.205, 5.361], [1.532, 0.888, 5.356], [3.069, 3.555, 5.36], [4.61, 6.212, 5.377], [4.614, 0.886, 5.335], [6.154, 3.554, 5.347], [7.689, 6.207, 5.355], [4.616, 0.886, 7.211], [6.151, 3.554, 7.23], [7.696, 0.88, 7.232], [7.693, 6.21, 7.24], [1.53, 0.888, 7.242], [9.224, 3.548, 7.246], [3.062, 3.563, 7.25], [10.769, 6.197, 7.252], [4.616, 6.212, 7.276], [4.606, 2.671, 7.814], [10.772, 7.979, 7.82], [7.685, 7.99, 7.827], [7.683, 2.657, 7.864], [10.754, 2.662, 7.891], [9.225, 5.316, 7.894], [6.163, 5.323, 7.895], [0.001, -0.002, 7.904], [3.08, 5.329, 7.934], [4.598, 2.643, 9.685], [10.747, 7.987, 9.692], [3.093, 0.012, 9.704], [7.672, 2.65, 9.749], [10.754, 2.659, 9.791], [9.227, 5.32, 9.796], [6.185, 5.326, 9.797], [0.014, 0.008, 9.812], [3.08, 5.326, 9.868], [4.62, 0.889, 10.239], [6.124, 3.527, 10.356], [7.662, 0.873, 10.368], [3.083, 3.517, 10.401], [10.746, 6.24, 10.414], [1.571, 0.884, 10.402], [7.715, 6.251, 10.403], [9.185, 3.526, 10.445], [4.66, 6.218, 10.459], [5.926, 3.235, 12.196], [7.313, 0.843, 12.217], [3.262, 3.024, 12.242], [10.468, 6.691, 12.266], [1.991, 0.861, 12.28], [7.892, 6.665, 12.275], [9.062, 3.485, 12.352], [4.95, 6.296, 12.318], [4.664, 0.914, 12.407], [11.003, 4.606, 13.204], [7.265, 4.735, 13.597], [9.233, 1.351, 13.61], [4.497, 4.426, 13.721], [12.395, 6.99, 13.721], [6.922, 2.273, 14.331], [6.307, 7.206, 14.28], [9.165, 6.51, 14.555], [9.404, 3.744, 14.934], [2.438, 2.114, 14.556], [4.837, 1.194, 15.48], [11.645, 4.95, 15.793], [11.454, 7.612, 15.972], [4.804, 3.746, 16.173], [7.097, 2.329, 16.851], [4.722, 6.466, 16.41], [7.415, 5.146, 16.693], [9.629, 1.151, 16.516], [9.572, 3.721, 17.412], [7.259, 7.778, 16.71], [2.924, 2.551, 17.411], [9.726, 6.484, 17.441], [5.137, 1.068, 18.04], [12.145, 5.166, 18.244], [5.478, 3.826, 18.732], [7.662, -0.053, 18.427], [8.012, 2.587, 19.176], [5.713, 6.559, 18.808], [7.915, 5.167, 19.424], [0.983, 1.18, 19.038], [3.444, -0.071, 19.548], [10.484, 3.878, 19.952], [3.487, 2.543, 20.003], [10.326, 6.484, 20.024], [6.156, 1.211, 20.672], [3.907, 5.128, 20.86], [6.345, 4.048, 21.39], [8.601, -0.036, 20.975], [8.574, 2.558, 21.654], [6.279, 6.639, 21.489], [1.873, 1.432, 21.693], [8.717, 5.285, 22.206]]}, "structure_relaxed_in_r2scan": {"lattice_angstrom": [[9.227, 0.0, 0.0], [4.614, 7.991, 0.0], [-0.044, -2.904, 37.11]], "species": ["Ti", "Ti", "Pd", "Pd", "Ti", "Ti", "Pd", "Pd", "Pd", "Pd", "Ti", "Pd", "Pd", "Ti", "Si", "Ti", "Si", "Si", "Si", "Si", "Si", "Si", "Si", "Si", "Si", "C", "C", "C", "C", "C", "C", "C", "C", "C", "Si", "Si", "Si", "Si", "Si", "Si", "Si", "Si", "Si", "C", "C", "C", "C", "C", "C", "C", "C", "C", "Si", "Si", "Si", "Si", "Si", "Si", "Si", "Si", "Si", "C", "C", "C", "C", "C", "C", "C", "C", "C", "Si", "Si", "Si", "Si", "Si", "Si", "Si", "Si", "Si", "C", "C", "C", "C", "C", "C", "C", "C", "C", "Si", "Si", "Si", "Si", "Si", "Si", "Si", "Si", "Si", "C", "C", "C", "C", "C", "C", "C", "C", "C", "Si", "Si", "Si", "Si", "Si", "Si", "Si", "Si", "Si", "C", "C", "C", "C", "C", "C", "C", "C", "C", "Si", "Si", "Si", "Si", "Si", "Si", "Si", "Si", "Si", "C", "C", "C", "C", "C", "C", "C", "C", "C", "Si", "Si", "Si", "Si", "Si", "Si", "Si", "Si", "Si", "C", "C", "C", "C", "C", "C", "C", "C", "C", "Si", "Si", "Si", "Si", "Si", "Si", "Si", "Si", "Si", "C", "C", "C", "C", "C", "C", "C", "C", "C", "Si", "Si", "Si", "Si", "Si", "Si", "Si", "Si", "Pd", "Pd", "Pd", "Pd", "Pd", "Pd", "Ti", "Ti", "Pd", "Ti", "Pd", "Pd", "Pd", "Ti", "Ti", "Pd", "Pd", "Ti", "Ti", "Pd", "Pd", "Pd", "Pd", "Ti", "Ti", "Pd", "Pd", "Ti", "Ti", "Pd", "Pd", "Pd", "Pd", "Ti", "Ti", "Pd", "Pd", "Ti", "Ti", "Pd", "Pd", "Pd", "Pd"], "cartesian_positions_angstrom": [[11.109, 7.026, -14.788], [3.985, 2.881, -14.998], [6.516, 1.773, -14.734], [4.402, 5.461, -14.626], [9.364, 0.776, -13.701], [6.978, 4.909, -13.585], [9.17, 3.382, -13.642], [6.884, 7.442, -12.875], [2.291, 2.192, -12.803], [9.338, 6.096, -12.797], [11.525, 4.687, -12.858], [11.816, 7.877, -12.554], [4.936, 3.5, -12.703], [4.687, 0.834, -12.459], [7.246, 2.415, -12.547], [4.621, 6.226, -12.191], [7.596, 7.943, -10.505], [1.572, 2.658, -10.48], [9.256, 5.363, -10.477], [9.189, 0.083, -10.425], [6.217, 5.27, -10.436], [10.818, 7.957, -10.359], [4.604, 2.745, -10.415], [12.252, 5.315, -10.353], [7.675, 2.66, -10.3], [4.588, 0.887, -9.924], [9.248, 3.564, -9.818], [4.632, 6.226, -9.855], [1.522, 0.9, -9.773], [7.702, 6.204, -9.772], [10.758, 6.216, -9.69], [3.064, 3.551, -9.716], [7.685, 0.901, -9.663], [6.148, 3.552, -9.69], [4.605, 0.888, -7.931], [9.238, 3.559, -7.9], [1.532, 0.893, -7.89], [7.693, 6.21, -7.892], [4.62, 6.221, -7.912], [10.763, 6.212, -7.837], [3.068, 3.554, -7.851], [7.695, 0.89, -7.82], [6.15, 3.558, -7.838], [6.152, 7.103, -7.27], [3.079, 1.77, -7.264], [9.221, 7.116, -7.26], [9.237, 1.789, -7.238], [7.7, 4.441, -7.245], [6.133, 1.77, -7.247], [4.609, 4.454, -7.247], [12.314, 7.096, -7.24], [10.76, 4.438, -7.228], [6.14, 1.772, -5.354], [7.696, 4.441, -5.355], [9.225, 7.11, -5.359], [9.233, 1.783, -5.352], [10.76, 4.436, -5.346], [12.31, 7.1, -5.35], [3.079, 1.772, -5.36], [4.612, 4.448, -5.354], [6.149, 7.102, -5.365], [7.69, 0.89, -4.724], [9.226, 3.552, -4.71], [10.765, 6.217, -4.722], [1.54, 0.885, -4.725], [3.077, 3.551, -4.722], [4.616, 6.217, -4.715], [4.61, 0.887, -4.716], [6.152, 3.553, -4.725], [7.689, 6.218, -4.726], [7.69, 0.888, -2.832], [9.227, 3.552, -2.832], [10.765, 6.215, -2.832], [1.538, 0.888, -2.832], [3.076, 3.552, -2.832], [4.614, 6.215, -2.832], [4.614, 0.888, -2.832], [6.152, 3.552, -2.832], [7.69, 6.215, -2.832], [0.0, 0.0, -2.209], [1.538, 2.664, -2.209], [3.076, 5.327, -2.209], [3.076, 0.0, -2.209], [4.614, 2.664, -2.209], [6.152, 5.327, -2.209], [6.152, 0.0, -2.209], [7.69, 2.664, -2.209], [9.227, 5.327, -2.209], [0.0, 0.0, -0.315], [1.538, 2.664, -0.315], [3.076, 5.327, -0.315], [3.076, 0.0, -0.315], [4.614, 2.664, -0.315], [6.152, 5.327, -0.315], [6.152, 0.0, -0.315], [7.69, 2.664, -0.315], [9.227, 5.327, -0.315], [7.69, 0.888, 0.315], [9.227, 3.552, 0.315], [10.765, 6.215, 0.315], [1.538, 0.888, 0.315], [3.076, 3.552, 0.315], [4.614, 6.215, 0.315], [4.614, 0.888, 0.315], [6.152, 3.552, 0.315], [7.69, 6.215, 0.315], [7.69, 0.888, 2.203], [9.227, 3.552, 2.203], [10.765, 6.215, 2.203], [1.538, 0.888, 2.203], [3.076, 3.552, 2.203], [4.614, 6.215, 2.203], [4.614, 0.888, 2.203], [6.152, 3.552, 2.203], [7.69, 6.215, 2.203], [6.152, 1.776, 2.826], [7.69, 4.44, 2.826], [9.227, 7.103, 2.826], [9.227, 1.776, 2.826], [10.765, 4.44, 2.826], [12.303, 7.103, 2.826], [3.076, 1.776, 2.826], [4.614, 4.44, 2.826], [6.152, 7.103, 2.826], [6.156, 1.776, 4.719], [7.692, 4.437, 4.717], [9.229, 7.097, 4.721], [9.228, 1.776, 4.718], [10.763, 4.436, 4.719], [12.305, 7.098, 4.727], [3.073, 1.777, 4.722], [4.612, 4.44, 4.727], [6.152, 7.1, 4.728], [7.697, 0.884, 5.35], [9.227, 3.55, 5.354], [10.767, 6.204, 5.357], [1.532, 0.888, 5.355], [3.069, 3.556, 5.356], [4.614, 6.212, 5.374], [4.615, 0.886, 5.332], [6.156, 3.554, 5.349], [7.692, 6.206, 5.355], [4.614, 0.884, 7.209], [6.154, 3.554, 7.234], [7.699, 0.878, 7.237], [7.692, 6.207, 7.245], [1.53, 0.884, 7.246], [9.224, 3.546, 7.245], [3.066, 3.56, 7.25], [10.774, 6.199, 7.252], [4.615, 6.211, 7.277], [4.611, 2.667, 7.806], [10.769, 7.982, 7.812], [7.687, 7.987, 7.826], [7.686, 2.654, 7.861], [10.753, 2.662, 7.882], [9.228, 5.315, 7.888], [6.16, 5.324, 7.898], [0.003, -0.005, 7.91], [3.082, 5.326, 7.93], [4.606, 2.646, 9.675], [10.754, 7.988, 9.684], [3.098, 0.011, 9.705], [7.675, 2.643, 9.753], [10.751, 2.654, 9.787], [9.226, 5.323, 9.8], [6.184, 5.328, 9.807], [0.02, -0.002, 9.829], [3.081, 5.322, 9.868], [4.628, 0.894, 10.236], [6.128, 3.527, 10.352], [7.665, 0.864, 10.373], [3.086, 3.509, 10.374], [10.749, 6.246, 10.399], [1.578, 0.882, 10.405], [7.718, 6.255, 10.412], [9.183, 3.527, 10.453], [4.661, 6.21, 10.488], [5.933, 3.217, 12.18], [7.296, 0.844, 12.214], [3.237, 3.018, 12.204], [10.463, 6.682, 12.246], [2.002, 0.869, 12.283], [7.886, 6.673, 12.285], [9.05, 3.469, 12.366], [4.934, 6.242, 12.359], [4.685, 0.924, 12.382], [11.02, 4.613, 13.174], [7.248, 4.768, 13.647], [9.261, 1.311, 13.654], [4.491, 4.349, 13.705], [12.373, 6.99, 13.722], [6.97, 2.295, 14.266], [6.293, 7.207, 14.28], [9.221, 6.505, 14.535], [9.456, 3.748, 14.892], [2.446, 2.133, 14.569], [4.87, 1.212, 15.458], [11.673, 4.977, 15.751], [11.475, 7.64, 15.963], [4.819, 3.729, 16.168], [7.115, 2.333, 16.813], [4.735, 6.468, 16.444], [7.423, 5.171, 16.623], [9.681, 1.148, 16.564], [9.553, 3.71, 17.36], [7.261, 7.748, 16.736], [2.931, 2.54, 17.417], [9.756, 6.463, 17.412], [5.133, 1.051, 18.01], [12.156, 5.138, 18.197], [5.408, 3.725, 18.756], [7.648, -0.086, 18.442], [8.012, 2.578, 19.149], [5.737, 6.551, 18.807], [7.903, 5.152, 19.408], [0.962, 1.161, 19.105], [3.469, -0.069, 19.56], [10.498, 3.93, 19.887], [3.435, 2.541, 20.033], [10.264, 6.512, 20.01], [6.099, 1.303, 20.561], [3.901, 5.156, 20.83], [6.296, 4.073, 21.34], [8.566, 0.018, 21.004], [8.518, 2.622, 21.628], [6.261, 6.666, 21.44], [1.846, 1.477, 21.73], [8.68, 5.336, 22.207]]}}], "notes_on_the_results": {"notes": ["the search could add or remove atoms at the chemical potentials given, as if from a reservoir, and the interface energy includes what that gained; had the two crystals been their only source, with pure elements left over, the same cells would give 2.03 J/m², or less if those elements reacted in turn"]}, "run_times": ["structure search with the learned potential PET-MAD (229 atoms): 1,327 s on 16 vCPUs (AMD EPYC).", "r²SCAN relaxation in our DFT code (229 atoms): 445 s on 16 vCPUs (Intel Xeon).", "r²SCAN single point in our DFT code (229 atoms): 1,294 s on 16 vCPUs (AMD EPYC)."]}